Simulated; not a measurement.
{"formula": "LaScSn", "space_group": "P4/nmm", "property": "optical response and colour of a metal", "method": {"name": "r²SCAN", "program": "dft", "known_error": "In our tests on 21 metals, its reflectance near 633 nm missed the measured one by 4 percentage points in the median, but by 19 to 28 in copper, TiN and AuAl₂, and in an earlier test by 38 in VN."}, "notes": ["The spectrum is that of independent particles, without local fields or spin–orbit coupling. The free electrons' damping isn't calculated, but taken as 0.1 eV. The transitions between bands are smeared by 0.1 eV, and their lifetimes, which would smooth peaks and dips, are left out.", "A reflectance is a flat surface's at normal incidence, and the colour is that of its mirror reflection in daylight. They and ε are means over polarisations. The film is free-standing and has that mean ε, and the sunlight is AM1.5G. The sphere is far smaller than the wavelength, and a value for a range is a mean over photon energy.", "These are the figures of the magnetic order that is given, and can change much with that order. The plasma energy and colour can be far off if the moments are false. r²SCAN misplaces the f levels of La, so the transitions from or to them are unreliable.", "The lowest plasmon is taken as the first energy at which ε₁ rises through zero with an ε₂ under 2, or under 5 if that zero is sharp. The strongest peak of energy loss can lie far higher. Over 8 eV ε₁ often grazes zero, so the plasmon can be many eV wide, and another zero could have counted. Its energy hasn't been tested against measurement.", "The remaining notes are on the crystal's structure and ground state.", "r²SCAN can give a metal moments that are too large, or that the real one lacks, and can choose the wrong order."], "values": {"unscreened_plasma_energy_of_free_electrons_eV": 2.0, "least_unscreened_plasma_energy_over_polarisations_eV": 1.71, "polarisation_of_plasmon_and_onset": "across c", "lowest_plasmon_eV": 12.75, "interband_onset_eV": null, "reflectance_percent": {"450 nm": 45, "550 nm": 48, "633 nm": 46, "650 nm": 46}, "permittivity_at_633_nm": {"ε1": 9.2, "ε2": 17}, "interband_ε2": {"0.5 eV": 16, "0.75 eV": 18, "1 eV": 14, "1.25 eV": 15, "1.5 eV": 13, "2 eV": 18, "3 eV": 12, "5 eV": 7.8}, "colour_CIELAB": {"L*": 75, "a*": -2, "b*": 3, "C*": 4}, "sunlight_absorbed_by_an_opaque_piece_percent": 55, "daylight_through_a_10_nm_film_percent": 26, "width_of_hyperbolic_range_eV": 0.0, "absorption_of_a_small_sphere_in_water_um2_per_um3": {"400 to 700 nm": 15, "700 to 1350 nm": 5.0}, "mean_interband_ε2_from_800_to_2500_nm": 15}, "structure": {"origin_choice": 2, "cell": {"a": 4.603, "c": 8.402}, "sites": [["La", "2c", 0.25, 0.25, 0.3529], ["Sc", "2a", 0.75, 0.25, 0], ["Sn", "2c", 0.25, 0.25, 0.7612]], "relaxed_in": "r²SCAN", "starting_structure": "a calculated one from the Open Quantum Materials Database"}, "ground_state": {"method": "r²SCAN", "program": "dft", "energy_above_hull_meV_per_atom": 0, "magnetic_order": "ferromagnetic"}, "notes_on_the_results": {"notes": ["The free electrons' plasma energy is 2.00 eV (2.1 across c and 1.7 along c). The plasmon is given for light polarised across c, where the crystal conducts best. That polarisation's ε₁ first rises through zero at 0.50 eV, but with an ε₂ of 21 that is too damped to count as a plasmon. The lowest zero that is sharp, or has little loss, is the plasmon at 12.75 eV.", "Up to 8 eV, the mean ε₂ of the transitions between bands has local peaks of 18 at 2.1 eV and 8.4 at 5.3 eV. For light polarised across c, the ε₂ of the transitions between bands is already over 1 at 0.3 eV, the lowest energy that is looked at, so no onset is given. A clear window, in which it stays under 1 just above the plasmon, is looked for only where the plasmon lies under 5 eV.", "The absorption of a small sphere of it in water has no strong, clear peak between 0.5 and 5 eV, but rises to 52 μm² per μm³ by 5 eV. The sphere's plasmon needs ε₁ near −3.5 and a small ε₂.", "From 2.53 eV to 3.21 eV, ε₁ is negative for one polarisation and positive for another, and that is the widest of several such stretches. But to count as hyperbolic it has to be larger in size than ε₂ in both, and no such range is 0.05 eV wide. Within that stretch it comes nearest at 2.68 eV, where ε is 2.6 + 13i across c and −2.1 + 13i along c."]}, "run_times": {"this_property": ["r²SCAN single point with independent-particle optics (6 atoms, 512 k-points, 123 bands, k·p interpolation between the k-points, spin-polarised): 2.7 min on 4 vCPUs (AMD EPYC)."]}}